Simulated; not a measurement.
{"formula": "Al2W3O12", "space_group": "Pbcn", "property": "cell", "units": {"volume": "Å³ per atom", "a": "Å", "b": "Å", "c": "Å"}, "notes": ["A calculated cell leaves out zero-point and thermal expansion, unless its method names them.", "The starting structure is a calculated one from the Materials Project, with 68 atoms in the primitive cell.", "The ground states with a U are in PBE+U (U = 6.2 eV on W).", "A method without structure_from relaxed the crystal itself. Its time sums all of its runs on this crystal, with any search of magnetic orders. A method with structure_from starts from that ground state, whose runs its time leaves out, and so does one with relaxed_again_from, which then relaxes the crystal by its own method. Runs on elements and free atoms, which many crystals share, are mostly left out too. Machines differ, so like runs' times can differ severalfold. K-points are counted before symmetry."], "caution": "Some of these results are doubtful; see the notes after them.", "calculated": {"the local density approximation": [{"method": "LDA", "program": "our DFT code", "values": {"volume": 14.98, "a": 12.467, "b": 8.996, "c": 9.082}, "vCPU_hours": 0.56, "longest_run": "Our DFT code, LDA single point with band energies (68 atoms, 12 k-points, bands at 48 k-points): 35 s on 16 vCPUs (AMD EPYC)"}], "GGAs": [{"method": "AM05", "program": "VASP 6.6.1", "values": {"volume": 15.77, "a": 12.762, "b": 9.121, "c": 9.215}}, {"method": "BLYP", "program": "our DFT code", "values": {"volume": 16.44, "a": 12.972, "b": 9.247, "c": 9.32}, "vCPU_hours": 0.71, "longest_run": "Our DFT code, BLYP single point with band energies (68 atoms, 8 k-points, bands at 48 k-points): 54 s on 16 vCPUs (Intel Xeon)"}, {"method": "PBE", "program": "our DFT code", "values": {"volume": 16.05, "a": 12.839, "b": 9.177, "c": 9.262}, "vCPU_hours": 0.56, "longest_run": "Our DFT code, PBE single point with band energies (68 atoms, 8 k-points, bands at 48 k-points): 44 s on 16 vCPUs (AMD EPYC)"}, {"method": "PBEsol", "program": "our DFT code", "values": {"volume": 15.56, "a": 12.676, "b": 9.092, "c": 9.182}, "vCPU_hours": 0.53, "longest_run": "Our DFT code, PBEsol single point with band energies (68 atoms, 8 k-points, bands at 48 k-points): 36 s on 16 vCPUs (AMD EPYC)"}, {"method": "revPBE", "program": "our DFT code", "values": {"volume": 16.41, "a": 12.965, "b": 9.239, "c": 9.316}, "vCPU_hours": 0.73, "longest_run": "Our DFT code, revPBE single point (68 atoms, 36 k-points): 57 s on 16 vCPUs (AMD EPYC)"}, {"method": "RPBE", "program": "our DFT code", "values": {"volume": 16.5, "a": 12.991, "b": 9.256, "c": 9.331}, "vCPU_hours": 0.58, "longest_run": "Our DFT code, RPBE single point with band energies (68 atoms, 8 k-points, bands at 48 k-points): 34 s on 16 vCPUs (AMD EPYC)"}, {"method": "PBEsol, at 300 K with vibrations, on the crystal relaxed again in that", "program": "Our DFT code; the learned potential PET-OMAD; the learned potential PET-MAD; the learned potential PET-OMat", "relaxed_again_from": "r²SCAN", "calculation": "quasi-harmonic phonons", "notes": ["Learned potentials only chose its wavevectors and screened its stability."], "values": {"volume": 15.64}, "details": {"volume": "and 15.57 without them"}, "vCPU_hours": 19, "longest_run": "Our DFT code, PBEsol single point (136 atoms, 4 k-points): 41 s on 16 vCPUs (Intel Xeon)"}], "GGAs with dispersion forces": [{"method": "BEEF-vdW", "program": "VASP 6.6.1", "values": {"volume": 16.02, "a": 12.796, "b": 9.186, "c": 9.267}}, {"method": "optB86b-vdW", "program": "VASP 6.6.1", "values": {"volume": 15.49, "a": 12.59, "b": 9.108, "c": 9.182}}, {"method": "optB88-vdW", "program": "VASP 6.6.1", "values": {"volume": 15.56, "a": 12.609, "b": 9.124, "c": 9.198}}, {"method": "PBE+D3", "program": "our DFT code", "caution": "Some of these results are doubtful; see the notes after them.", "values": {"volume": 15.58, "a": 12.638, "b": 9.116, "c": 9.196}, "vCPU_hours": 0.58, "longest_run": "Our DFT code, PBE+D3 single point with band energies (68 atoms, 8 k-points, bands at 48 k-points): 35 s on 16 vCPUs (AMD EPYC)"}, {"method": "rev-vdW-DF2", "program": "VASP 6.6.1", "values": {"volume": 15.6, "a": 12.637, "b": 9.122, "c": 9.202}}, {"method": "revPBE+D3", "program": "our DFT code", "caution": "Some of these results are doubtful; see the notes after them.", "values": {"volume": 15.5, "a": 12.579, "b": 9.119, "c": 9.187}, "vCPU_hours": 0.94, "longest_run": "Our DFT code, revPBE+D3 single point with band energies (68 atoms, 8 k-points, bands at 48 k-points): 1.8 min on 16 vCPUs (AMD EPYC)"}, {"method": "rVV10", "program": "VASP 6.6.1", "values": {"volume": 15.77, "a": 12.665, "b": 9.164, "c": 9.238}}, {"method": "vdW-DF-cx", "program": "VASP 6.6.1", "values": {"volume": 15.49, "a": 12.606, "b": 9.102, "c": 9.179}}, {"method": "vdW-DF2", "program": "VASP 6.6.1", "values": {"volume": 16.33, "a": 12.852, "b": 9.256, "c": 9.334}}, {"method": "vdW-DF3-opt2", "program": "VASP 6.6.1", "values": {"volume": 15.51, "a": 12.604, "b": 9.107, "c": 9.186}}], "meta-GGAs": [{"method": "LAK", "program": "VASP 6.6.1", "values": {"volume": 15.45, "a": 12.606, "b": 9.09, "c": 9.171}}, {"method": "MS2", "program": "VASP 6.6.1", "values": {"volume": 15.45, "a": 12.634, "b": 9.074, "c": 9.162}}, {"method": "revTPSS", "program": "VASP 6.6.1", "values": {"volume": 15.82, "a": 12.766, "b": 9.134, "c": 9.227}}, {"method": "r²SCAN", "program": "our DFT code", "values": {"volume": 15.41, "a": 12.607, "b": 9.075, "c": 9.159}, "vCPU_hours": 0.71, "longest_run": "Our DFT code, r²SCAN single point with band energies (68 atoms, 8 k-points, bands at 48 k-points): 43 s on 16 vCPUs (AMD EPYC)"}, {"method": "r²SCAN", "program": "VASP 6.6.1", "values": {"volume": 15.42, "a": 12.609, "b": 9.077, "c": 9.159}}, {"method": "r²SCAN+D3", "program": "our DFT code", "caution": "Some of these results are doubtful; see the notes after them.", "values": {"volume": 15.17, "a": 12.507, "b": 9.046, "c": 9.119}, "vCPU_hours": 0.68, "longest_run": "Our DFT code, r²SCAN+D3 single point with band energies (68 atoms, 12 k-points, bands at 48 k-points): 45 s on 16 vCPUs (AMD EPYC)"}, {"method": "r²SCAN+D4", "program": "our DFT code", "values": {"volume": 15.21, "a": 12.521, "b": 9.05, "c": 9.125}, "vCPU_hours": 0.84, "longest_run": "Our DFT code, r²SCAN+D4 single point with band energies (68 atoms, 8 k-points, bands at 15 k-points): 61 s on 16 vCPUs (AMD EPYC)"}, {"method": "r²SCAN+rVV10", "program": "our DFT code", "values": {"volume": 15.1, "a": 12.472, "b": 9.04, "c": 9.106}, "vCPU_hours": 0.76, "longest_run": "Our DFT code, r²SCAN+rVV10 single point with band energies (68 atoms, 12 k-points, bands at 48 k-points): 48 s on 16 vCPUs (AMD EPYC)"}, {"method": "SCAN", "program": "VASP 6.6.1", "values": {"volume": 15.22, "a": 12.543, "b": 9.037, "c": 9.131}}, {"method": "r²SCAN, at 300 K with vibrations", "program": "Our DFT code; the learned potential PET-OMAD; the learned potential PET-MAD; the learned potential PET-OMat", "structure_from": "r²SCAN", "calculation": "quasi-harmonic phonons", "notes": ["Learned potentials only chose its wavevectors and screened its stability."], "values": {"volume": 15.49}, "details": {"volume": "and 15.41 without them"}, "vCPU_hours": 23, "longest_run": "Our DFT code, r²SCAN single point (136 atoms, 4 k-points): 87 s on 16 vCPUs (Intel Xeon)"}], "functionals with a Hubbard U": [{"method": "PBE+U", "program": "our DFT code", "values": {"volume": 16.08, "a": 12.843, "b": 9.184, "c": 9.269}, "vCPU_hours": 1.1, "longest_run": "Our DFT code, PBE+U relaxation (68 atoms, 8 k-points, 6 steps): 80 s on 16 vCPUs (AMD EPYC)"}], "hybrid functionals": [{"method": "B3LYP", "program": "our DFT code", "values": {"volume": 15.93, "a": 12.827, "b": 9.153, "c": 9.228}, "vCPU_hours": 1.7, "longest_run": "Our DFT code, B3LYP relaxation (68 atoms, 4 k-points, 6 steps): 67 s on 32 vCPUs (AMD EPYC)"}, {"method": "HSE06", "program": "our DFT code", "values": {"volume": 15.57, "a": 12.705, "b": 9.088, "c": 9.171}, "vCPU_hours": 1.8, "longest_run": "Our DFT code, HSE06 single point with band energies (68 atoms, 4 k-points, bands at 1 k-point): 64 s on 32 vCPUs (Intel Xeon)"}, {"method": "HSE06+D3", "program": "our DFT code", "caution": "Some of these results are doubtful; see the notes after them.", "values": {"volume": 15.05, "a": 12.472, "b": 9.019, "c": 9.097}, "vCPU_hours": 1.7, "longest_run": "Our DFT code, r²SCAN+rVV10 single point with band energies (68 atoms, 12 k-points, bands at 48 k-points): 77 s on 16 vCPUs (Intel Xeon)"}, {"method": "HSEsol", "program": "our DFT code", "values": {"volume": 15.25, "a": 12.595, "b": 9.029, "c": 9.117}, "vCPU_hours": 7.6, "longest_run": "Our DFT code, HSEsol relaxation (68 atoms, 4 k-points, 6 steps): 7.1 min on 32 vCPUs (AMD EPYC)"}, {"method": "PBE0", "program": "our DFT code", "values": {"volume": 15.57, "a": 12.703, "b": 9.088, "c": 9.17}, "vCPU_hours": 1.8, "longest_run": "Our DFT code, PBE0 relaxation (68 atoms, 4 k-points, 5 steps): 63 s on 32 vCPUs (AMD EPYC)"}, {"method": "r²SCAN0", "program": "our DFT code", "values": {"volume": 15.19, "a": 12.557, "b": 9.026, "c": 9.111}, "vCPU_hours": 2.3, "longest_run": "Our DFT code, r²SCAN0 single point with band energies (68 atoms, 4 k-points, bands at 2 k-points): 1.7 min on 32 vCPUs (Intel Xeon)"}, {"method": "r²SCANh", "program": "our DFT code", "values": {"volume": 15.32, "a": 12.587, "b": 9.055, "c": 9.139}, "vCPU_hours": 1.6, "longest_run": "Our DFT code, r²SCANh relaxation (68 atoms, 4 k-points, 5 steps): 61 s on 32 vCPUs (AMD EPYC)"}]}, "without_a_value": [{"methods": ["r²SCAN-L in VASP"], "why": "Our set-up doesn't run it."}, {"methods": ["OFR2 in VASP"], "why": "Our set-up doesn't run it."}, {"methods": ["AFQMC on the volume, on r²SCAN in our DFT code"], "why": "Our set-up doesn't run it: Its cell has over 168 electrons to be walked, which is too many for the memory that a run is given here."}], "notes_on_the_results": {"notes_on_several_methods": [{"methods": ["PBE+D3", "revPBE+D3", "r²SCAN+D3", "HSE06+D3"], "note": "D3's coefficients change steeply with this crystal's size, which may have given it a false cell, energy, modulus or magnetic order."}]}}